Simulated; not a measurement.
{"formula": "MoNiSi", "space_group": "P2_1/m", "property": "optical response and colour of a metal", "method": {"name": "r²SCAN", "program": "dft", "known_error": "In our tests on 21 metals, its reflectance near 633 nm missed the measured one by 4 percentage points in the median, but by 19 to 28 in copper, TiN and AuAl₂, and in an earlier test by 38 in VN."}, "notes": ["The spectrum is that of independent particles, without local fields or spin–orbit coupling. The free electrons' damping isn't calculated, but taken as 0.1 eV. The transitions between bands are smeared by 0.1 eV, and their lifetimes, which would smooth peaks and dips, are left out.", "A reflectance is a flat surface's at normal incidence, and the colour is that of its mirror reflection in daylight. They and ε are means over polarisations. The film is free-standing and has that mean ε, and the sunlight is AM1.5G. The sphere is far smaller than the wavelength, and a value for a range is a mean over photon energy.", "The lowest plasmon is taken as the first energy at which ε₁ rises through zero with an ε₂ under 2, or under 5 if that zero is sharp. The strongest peak of energy loss can lie far higher. Over 8 eV ε₁ often grazes zero, so the plasmon can be many eV wide, and another zero could have counted. Its energy hasn't been tested against measurement."], "structure": {"cell": {"a": 6.078, "b": 3.563, "c": 10.46, "beta": 90.54}, "sites": [["Mo", "2e", 0.0234, 0.25, 0.2095], ["Mo", "2e", 0.5268, 0.25, 0.1208], ["Mo", "2e", 0.6413, 0.25, 0.4209], ["Ni", "2e", 0.0099, 0.25, 0.5851], ["Ni", "2e", 0.1466, 0.25, 0.96], ["Ni", "2e", 0.6384, 0.25, 0.7021], ["Si", "2e", 0.2302, 0.25, 0.4116], ["Si", "2e", 0.2674, 0.25, 0.7481], ["Si", "2e", 0.7667, 0.25, 0.9158]], "relaxed_in": "r²SCAN", "starting_structure": "a calculated one from the Alexandria database"}, "values": {"unscreened_plasma_energy_of_free_electrons_eV": 2.1, "least_unscreened_plasma_energy_over_polarisations_eV": 1.8, "polarisation_of_plasmon_and_onset": "in the direction in which the crystal conducts best", "lowest_plasmon_eV": 22.32, "interband_onset_eV": null, "reflectance_percent": {"450 nm": 46, "550 nm": 53, "633 nm": 54, "650 nm": 54}, "permittivity_at_633_nm": {"ε1": 3.4, "ε2": 23}, "interband_ε2": {"0.5 eV": 79, "0.75 eV": 51, "1 eV": 30, "1.25 eV": 24, "1.5 eV": 27, "2 eV": 23, "3 eV": 15, "5 eV": 11}, "colour_CIELAB": {"L*": 77, "a*": -1, "b*": 6, "C*": 6}, "sunlight_absorbed_by_an_opaque_piece_percent": 45, "daylight_through_a_10_nm_film_percent": 22, "width_of_hyperbolic_range_eV": 0.0, "absorption_of_a_small_sphere_in_water_um2_per_um3": {"400 to 700 nm": 13, "700 to 1350 nm": 4.8}, "mean_interband_ε2_from_800_to_2500_nm": 38}, "ground_state": {"method": "r²SCAN", "program": "dft", "energy_above_hull_meV_per_atom": 59, "magnetic_order": "none"}, "notes_on_the_results": {"notes": ["The free electrons' plasma energy is 2.10 eV (2.5 along b, 2.0 along a and 1.8 along c). The plasmon is given for light polarised in the direction in which the crystal conducts best. That polarisation's ε₁ first rises through zero at 0.39 eV, but with an ε₂ of 66 that is too damped to count as a plasmon. The lowest zero that is sharp, or has little loss, is the plasmon at 22.32 eV.", "For light polarised in the direction in which the crystal conducts best, the ε₂ of the transitions between bands is already over 1 at 0.3 eV, the lowest energy that is looked at, so no onset is given. A clear window, in which it stays under 1 just above the plasmon, is looked for only where the plasmon lies under 5 eV.", "At 633 nm, depending on the polarisation, the reflectance runs from 53 to 55%, a contrast of 2 points.", "The absorption of a small sphere of it in water has no strong, clear peak between 0.5 and 5 eV, but rises to 46 μm² per μm³ by 5 eV. The sphere's plasmon needs ε₁ near −3.5 and a small ε₂.", "From 5.32 eV to 7.44 eV, ε₁ is negative for one polarisation and positive for another, and that is the widest of several such stretches. But to count as hyperbolic it has to be larger in size than ε₂ in both, and no such range is 0.05 eV wide. Within that stretch it comes nearest at 6.83 eV, where ε is −1.1 + 7.6i along b and 0.99 + 6.8i at 23° from c.", "The remaining notes are on the crystal's structure and ground state.", "The crystal lies 59 meV per atom above another structure of this formula, one from our own calculations in space group Cmcm."]}, "run_times": {"this_property": ["r²SCAN single point with independent-particle optics (18 atoms, 252 k-points, 241 bands, k·p interpolation between the k-points): 86 s on 16 vCPUs (Intel Xeon)."]}}